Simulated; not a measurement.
{"formula": "In(SH)Se", "space_group": "Cmc2_1", "property": "relaxed structure and formation energy", "method": {"name": "r²SCAN+rVV10", "program": "dft", "known_error": "On layered crystals in our tests, it missed measured formation enthalpies by 0.08 eV per atom and volumes by 1.9% on average. Its competing phases and elements may have used any of our builds. Put on one zero, their energies agreed within 0.13 meV per atom in nine of ten, but about one magnetic run in fifty ended in another state."}, "notes": ["The hull is built from a list of measured and predicted phases of these elements, in the same method. Most of those were relaxed by a learned potential and then loosely by DFT, which in a few left the potential's cell as it was.", "The formation energy leaves out zero-point energy, which matters with so much hydrogen.", "Our list of phases has no other structure of this formula, so none was compared.", "The gap in r²SCAN+rVV10 is typically 20 to 30% too narrow, by our tests."], "caution": "Some of these results are doubtful; see the notes after them.", "structure": {"cell": {"a": 3.782, "b": 14.388, "c": 6.194}, "sites": [["In", "4a", 0, 0.1928, 0], ["H", "4a", 0, 0.4762, 0.413], ["Se", "4a", 0, 0.177, 0.5769], ["S", "4a", 0, 0.4264, 0.5995]], "relaxed_in": "r²SCAN+rVV10", "before_relaxation": {"source": "a calculated one, made by putting other elements into a structure from the Materials Project or the Crystallography Open Database and relaxing it with the learned potential PET-OMat", "space_group": "Cmc2_1", "cell": {"a": 3.864, "b": 17.204, "c": 5.868}, "sites": [["In", "4a", 0, 0.1902, 0], ["H", "4a", 0, 0.4446, 0.3495], ["Se", "4a", 0, 0.1979, 0.5356], ["S", "4a", 0, 0.415, 0.5639]]}}, "values": {"formation_energy_eV_per_atom": -0.504, "energy_above_hull_meV_per_atom": 4, "cohesive_energy_eV_per_atom": 3.19, "band_gap_eV": 1.77, "gap_is_direct": false, "least_direct_gap_eV": 1.82, "density_g_per_cm3": 4.47, "volume_Å3_per_atom": 21.06, "magnetic_order": "none", "dimensions_of_bonding": 2, "is_polar": true, "nearest_neighbours_Å": {"H–S": 1.36, "In–S": 2.63, "In–Se": 2.63}, "neighbours": {"In": "2 S at 2.63 Å and 3 Se (1 at 2.63 and 2 at 2.70 Å) [InS₂Se₃ square pyramid]", "H": "1 S at 1.36 Å, facing 1 S at 2.40 Å (S–H···S 176°)", "Se": "3 In (1 at 2.63 and 2 at 2.70 Å)", "S": "1 H at 1.36 Å and 2 In at 2.63 Å (In–S–In 92°)"}, "shortest_distances_of_other_pairs_Å": {"In–In": 3.78}, "lowest_mixture_of_other_formulas": [{"formula": "In2Se3", "space_group": "I4_1/amd", "share_of_atoms": 0.417, "formation_energy_eV_per_atom": -0.674, "structure_is_by_analogy": true}, {"formula": "H2S", "space_group": "Pbcm", "share_of_atoms": 0.375, "formation_energy_eV_per_atom": -0.175, "structure_is_from": "the Materials Project"}, {"formula": "In2S3", "space_group": "I4_1/amd", "share_of_atoms": 0.208, "formation_energy_eV_per_atom": -0.772, "structure_is_from": "the Materials Project"}], "energy_above_that_mixture_meV_per_atom": 4}, "notes_on_the_results": {"notes": ["DFT reaches this structure both by itself and after a learned potential has taken the relaxation's first steps. No distortion of lower symmetry was looked for, except any that an order of spins or orbitals brings, so the crystal may be unstable against one.", "The crystal's relaxation moved far from the starting structure.", "Through its 3 Se and 2 S, In shares edges with 2 In, and corners with 4 In (In–Se–In 97°).", "The strongest bonds, judged by their lengths, form layers, and the shortest contact between those is H–S at 2.40 Å. Between atoms other than H it is S–S at 3.75 Å.", "The formation energy is relative to fcc In, H₂ molecules, trigonal Se and orthorhombic S₈.", "No moments survive from a start with parallel spins.", "The band gap is indirect, from the zone-boundary point k = (0, 1, 0) to Γ. The least direct gap lies at Γ. Here k is in the reciprocal axes of the conventional cell."]}, "run_times": {"relaxation_and_ground_state": ["r²SCAN+rVV10 single point, 2 runs (8 atoms, 48 k-points, spin-polarised): 11 to 13 s each on 4 vCPUs (AMD EPYC).", "r²SCAN+rVV10 relaxation, 5 runs (8 atoms): from 8 s (48 k-points, 2 steps) to 35 s (48 k-points, 16 steps) on 4 vCPUs (AMD EPYC), summing to 88 s.", "r²SCAN+rVV10 relaxation (8 atoms, 240 k-points, 7 steps): 11 s on 16 vCPUs (AMD EPYC).", "r²SCAN+rVV10 single point with band energies, 2 runs (8 atoms, 48 k-points): 7 s (bands at 15 k-points) and 18 s (bands at 102 k-points) on 4 vCPUs (AMD EPYC).", "Together these used 12 vCPU-minutes."]}}